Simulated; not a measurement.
{"formula": "V2O5", "space_group": "Cc", "property": "point defect", "of": {"defect": "interstitial O"}, "method": {"name": "DD-RSH-CAM supercell at one k-point, with the atoms held where r²SCAN left them after a search in PBEsol, and corrected for its size", "program": "VASP 6.6.1, with our DFT code for the band gap and the permittivities, and pydefect 0.10.1 for the correction"}, "notes": ["Charges from +4 to −2 were calculated, in a supercell of 70 atoms whose images lie 10.5 Å apart. There, at one mean-value k-point, away from Γ, VASP relaxed 30 defect structures with PBEsol, and then, with r²SCAN, the best at each charge that the defect held. A relaxation stops, often at its first step in the second functional, once it is predicted to gain under 4 meV more in the first or 8 meV in the second, and that gain is counted. One that runs out of steps may have up to 50 meV left. The size correction (after Kumagai and Oba) uses a static permittivity of 16 to 34 by axis.", "Each charge's spin was chosen at a k-point that splits degenerate levels, and in PBEsol unless another came close there, so a higher one may be the true one. Only its likeliest places were calculated, so a lower one may have been missed. Only the nearest neighbours are listed, so longer bonds may be left out.", "The remaining notes are on the crystal's structure and ground state.", "The gap in r²SCAN is typically 20 to 30% too narrow, by our tests."], "caution": "Some of these results are doubtful; see the notes after them.", "structure": {"cell": {"a": 7.603, "b": 7.31, "c": 7.568, "beta": 116.41}, "sites": [["V", "4a", 0, 0.1266, 0], ["V", "4a", 0.2024, 0.2708, 0.7061], ["O", "4a", 0.1191, 0.2632, 0.9038], ["O", "4a", 0.1623, -0.0197, 0.1732], ["O", "4a", 0.3306, 0.5039, 0.3222], ["O", "4a", 0.3906, 0.245, 0.6119], ["O", "4a", 0.5167, 0.1575, 0.0203]], "relaxed_in": "r²SCAN", "starting_structure": "a calculated one from the Open Quantum Materials Database"}, "values": {"host_band_gap_eV": 4.22, "stable_charges": null, "transition_levels": [{"charges": "+4/+3", "above_valence_band_eV": null, "below_conduction_band_eV": null}, {"charges": "+3/+2", "above_valence_band_eV": 1.22, "below_conduction_band_eV": 3.0}, {"charges": "+2/0", "above_valence_band_eV": 2.93, "below_conduction_band_eV": 1.29}, {"charges": "0/-2", "above_valence_band_eV": 3.13, "below_conduction_band_eV": 1.08}]}, "ground_state": {"method": "r²SCAN", "program": "our DFT code", "energy_above_hull_meV_per_atom": 15, "magnetic_order": "none"}, "notes_on_the_results": {"notes": ["VASP then ran DD-RSH-CAM on seven of the defect's structures and on the perfect cell, with the atoms held. Those are the states that were stable in r²SCAN or might become so, and the hybrid hasn't tested any other charge. The valence-band top is the perfect cell's highest level, moved by r²SCAN's step from its k-point to the true top, and the gap of 4.2 eV is DD-RSH-CAM's by our DFT code. DD-RSH-CAM's share of exact exchange falls from 100% at short range to 19% at long range, which is the inverse of the crystal's electronic permittivity, and is half way between at 0.4 Å. Where a band edge is made of d levels whose shell isn't full, DD-RSH-CAM's gap can be far too wide: by 1 to 3 eV in the monoxides from MnO to NiO (Liu et al., 2020, J. Phys.: Condens. Matter 32, 015502). In our tests it is 0.7 eV too wide in TiO₂, whose shell is empty, and in LiCoO₂, whose cobalt has no moment, it is 6.5 eV where HSE06 gives 4.2.", "The study in r²SCAN has these doubts. At a charge of +4, but for the move of the valence-band top to HSE06's, holes are bound hardly more deeply than in the perfect crystal, if at all, and may lie on the host. So that charge isn't counted. Whether a charge more positive than +3 is stable isn't known, since that turns on an energy that this method can't give. The hybrid ran only on its structures, so a level beside a charge of +4 isn't settled here either.", "As the Fermi level rises through the gap, the defect's charge seems to go from +4 to +3, then +2, then 0, then −2. (+4/+3) isn't settled, and came out 0.28 eV above the valence-band top and 3.93 eV below the conduction-band bottom. (+3/+2) lies 1.22 eV above the valence-band top and 3.00 eV below the conduction-band bottom. (+2/0) lies 2.93 eV above the valence-band top and 1.29 eV below the conduction-band bottom. It takes more than one electron at once (negative U), and there the charge +1 lies 0.33 eV higher. (0/−2) lies 3.13 eV above the valence-band top and 1.08 eV below the conduction-band bottom. It takes more than one electron at once (negative U), and there the charge −1 lies 0.32 eV higher.", "Counting from the valence-band top, the study from r²SCAN's energies, in HSE06's gap of 3.0 eV, has (+4/+3) at 0.05 eV; (+3/+2) at 0.85 eV; (+2/0) at 1.99 eV; (0/−2) at 2.15 eV. That puts (+4/+3) 2.92 eV, (+3/+2) 2.12 eV, (+2/0) 0.99 eV and (0/−2) 0.83 eV below HSE06's conduction-band bottom. Not all of that study's levels are settled.", "At a charge of −2, it has 1 V at 1.64 Å. At a charge of 0, it has 1 O at 1.42 Å. At a charge of +2, with two unpaired electrons and 97% of the atoms' spin on two O, it has 1 O at 1.23 Å, and one V atom has moved 1.1 Å away from it. At a charge of +3, with one unpaired electron and 79% of the atoms' spin on three O, it has 1 O at 1.19 Å, and one V atom has moved 1.1 Å away from it. At a charge of +4, it has 1 O at 1.25 Å, and one O atom has moved 1.3 Å off its site.", "At a charge of +1, DD-RSH-CAM leaves a force of 4.6 eV/Å, net of any in the perfect cell, on an atom of a localised state that misses being stable by 0.33 eV, so that state might gain up to some tenths of an eV by relaxing.", "That near the valence-band top, and at so high a charge, (+4/+3) may not lie in the gap at all, given the error of the correction for the cell's size.", "The remaining notes are on the crystal's structure and ground state.", "The crystal lies 15 meV per atom above another structure of this formula, one from our own calculations in space group P4/n."], "on_the_method": {"known_error": "This sort of defect wasn't checked systematically, but donors' levels deeper than 0.1 eV were 0.4 eV from measured ones on average, and anion vacancies' 0.2 eV."}}, "run_times": {"this_property": ["Our DFT code, r²SCAN DFPT permittivity and Born charges with their ground state (14 atoms, 100 k-points, further k-points of its own for the field's response): 16 s on 16 vCPUs (AMD EPYC).", "Our DFT code, RPA@r²SCAN dielectric matrix at one q-point with its ground state (14 atoms, 3 k-points, 786 empty bands, 150 eV screening cutoff): 14 s on 16 vCPUs (AMD EPYC).", "Our DFT code, DD-RSH-CAM single point (14 atoms, 63 k-points): 2.1 min on 16 vCPUs (AMD EPYC).", "Our DFT code, DD-RSH-CAM's screened stand-in single point with band energies (14 atoms, 63 k-points, bands at 2 k-points): 86 s on 16 vCPUs (AMD EPYC).", "Our DFT code, r²SCAN single point (14 atoms, 63 k-points): 11 s on 4 vCPUs (AMD EPYC).", "Our DFT code, HSE06 single point with band energies (14 atoms, 63 k-points, bands at 2 k-points): 73 s on 16 vCPUs (AMD EPYC).", "Our DFT code, r²SCAN single point with band energies (14 atoms, 96 k-points, bands at 4 k-points): 15 s on 4 vCPUs (AMD EPYC).", "Our DFT code, r²SCAN DFPT Γ-point phonons, permittivity and Born charges with their ground state (14 atoms, 100 k-points, further k-points of its own for the field's response): 50 s on 16 vCPUs (AMD EPYC).", "pydefect, finite-size charge corrections, 36 runs: 2 to 3 s each on 4 vCPUs, summing to 86 s.", "Its runs, timed or not, include those on the perfect crystal, and the semilocal search for the defect's structures."]}}